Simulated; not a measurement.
{"formula": "C20H20Cl4CuN14", "space_group": "P-1", "property": "band gap", "method": {"name": "HSE06, without phonons or spin–orbit coupling", "program": "dft", "known_error": "In our tests on 44 magnetic insulators of 3d metals, HSE06 missed the measured gap, mostly an edge of absorption, by 0.7 eV on average, and was usually too wide."}, "notes": ["Excitations within a partly filled d shell can absorb light far below this gap.", "Coordinates of k are in the reciprocal axes of the conventional cell.", "The remaining notes are on the crystal's structure and ground state.", "r²SCAN+rVV10 can choose the wrong magnetic order, or give one to a crystal that really has none."], "caution": "The crystal's structure or ground state is in some doubt; see the notes after the results.", "values": {"band_gap_eV": 2.87, "gap_type": "direct", "valence_top_at": "zone-boundary point k = (0, 0.5, 0.5)", "conduction_bottom_at": "zone-boundary point k = (0, 0.5, 0.5)", "least_direct_gap_eV": 2.87, "sizes_of_the_largest_moments_within_atomic_spheres_μB": {"Cu": 0.67}}, "structure": {"cell": {"a": 8.109, "b": 8.634, "c": 10.197, "alpha": 83.22, "beta": 67.47, "gamma": 80.01}, "sites": [["Cu", "1a", 0, 0, 0], ["C", "2i", 0.0109, 0.9749, 0.6816], ["C", "2i", 0.099, 0.3068, 0.8958], ["C", "2i", 0.1875, 0.4369, 0.8704], ["C", "2i", 0.2366, 0.517, 0.3159], ["C", "2i", 0.249, 0.1802, 0.0398], ["C", "2i", 0.284, 0.0375, 0.1304], ["C", "2i", 0.2615, 0.3904, 0.4145], ["C", "2i", 0.2948, 0.8516, 0.4921], ["C", "2i", 0.3119, 0.4368, 0.9333], ["C", "2i", 0.3429, 0.3068, 0.0186], ["N", "2i", 0.0225, 0.8213, 0.6608], ["N", "2i", 0.127, 0.9593, 0.2078], ["N", "2i", 0.1243, 0.0726, 0.5923], ["N", "2i", 0.1294, 0.181, 0.9782], ["N", "2i", 0.1715, 0.758, 0.5634], ["N", "2i", 0.2195, 0.6201, 0.2372], ["N", "2i", 0.2705, 0.0083, 0.495], ["H", "2i", -0.0026, 0.3038, 0.852], ["H", "2i", 0.151, 0.8388, 0.2149], ["H", "2i", 0.1561, 0.5375, 0.8054], ["H", "2i", 0.143, 0.3295, 0.4601], ["H", "2i", 0.2828, 0.4396, 0.4996], ["H", "2i", 0.3423, 0.071, 0.2019], ["H", "2i", 0.3793, 0.5389, 0.9183], ["H", "2i", 0.382, 0.9494, 0.0615], ["H", "2i", 0.3782, 0.3047, 0.3613], ["H", "2i", 0.4385, 0.3009, 0.0703], ["Cl", "2i", 0.2675, 0.8583, 0.857], ["Cl", "2i", 0.494, 0.7681, 0.3715]], "relaxed_in": "r²SCAN+rVV10", "starting_structure": "a measured one from the Crystallography Open Database"}, "ground_state": {"method": "r²SCAN+rVV10", "program": "dft", "energy_above_hull_meV_per_atom": 352, "band_gap_eV": 1.44, "magnetic_order": "ferromagnetic", "kind_of_order_is_decided_in_this_method": false}, "notes_on_the_results": {"notes": ["Both edges belong to the majority spin.", "The remaining notes are on the crystal's structure and ground state.", "The magnetic order is undecided, since the lowest states are too close to rank with confidence. The spins lie 8.1 Å or more apart and hardly couple, so they would be paramagnetic at all but the lowest temperatures."]}, "run_times": {"this_property": ["HSE06 single point with band energies (59 atoms, 12 k-points, bands at 6 k-points, spin-polarised): 75 s on 32 vCPUs (Intel Xeon)."]}}